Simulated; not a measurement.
{"formula": "K2Li2USe4", "space_group": "C2/m", "property": "orbital make-up of the electronic states", "method": {"name": "r²SCAN+rVV10, with Löwdin's projections of the states", "program": "our DFT code", "known_error": "In our tests on 61 crystals, our DFT code and VASP agreed within 0.05 eV on a centre and 1 point on a share nine times in ten, but another choice of orbitals often changes a share by 10 to 60% of itself, and typically moves a centre by 0.1 eV, or by 0.3 for an early metal's d and 0.7 for a metal's p."}, "notes": ["Our DFT code projects the states on free atoms' orbitals, made orthogonal by Löwdin's method, and our own script averages over energy, so counts and shares are approximate.", "A shell's centre is the mean energy of the middle 80% of its filled states, over all its element's atoms, and its marks are the means around their 10% and 90% points. Its count includes its share of the bonds, so a formally empty shell has one too.", "Energies are from the valence-band top, and states are counted down to −12 eV, or −17 for K 3p, U 6d and Se 4p. A shell may have gaps between its marks, so its centre is a mean and needn't be a level. Weight in a distant band can pull a mark far out, and the centre too.", "In reality the 5f states of U are much changed by spin–orbit coupling and by correlation, which are left out, so their figures are only a rough guide.", "The shares of the highest filled and the lowest empty state are means over any states that are degenerate with them. Those within 0.3 eV can differ, since a flatter band nearby can outweigh that state.", "The rest of the states lies in shells that aren't named, such as most elements' outer s, or in no orbital, as between the atoms. Most metals' empty p shells aren't projected on, so their neighbours' counts and shares take in part of that weight.", "The d shell of U is wide enough to take in part of the neighbours' states, so its weight in the filled states can be too high.", "These states are calculated without spin–orbit coupling, which would split Se 4p.", "The remaining notes are on the crystal's structure and ground state.", "A partly filled 5f shell has several states in r²SCAN, and a calculation can end in one that is up to 0.1 eV per atom above the lowest, with another gap and another ranking of the magnetic orders.", "The ground state's moments on uranium are the spins alone, without the orbital moments that spin–orbit coupling brings. The real moments on uranium, and their order, may be quite different, or they may vanish.", "r²SCAN puts the filled 5f levels of uranium too high and the empty ones too low, so the real gap may be much wider than r²SCAN's.", "r²SCAN+rVV10 can choose the wrong magnetic order, or give one to a crystal that really has none."], "caution": "The crystal's structure or ground state is in some doubt; see the notes after the results.", "values": {"filled_shells": {"K 3p": {"electrons_per_atom": 6.0, "centre_eV": -14.19, "lower_mark_eV": -14.3, "upper_mark_eV": -14.1}, "U 6d": {"electrons_per_atom": 2.4, "centre_eV": null, "lower_mark_eV": null, "upper_mark_eV": -2.1}, "U 5f": {"electrons_per_atom": 2.9, "centre_eV": -0.77, "lower_mark_eV": -2.1, "upper_mark_eV": -0.2}, "Se 4p": {"electrons_per_atom": 4.9, "centre_eV": -2.33, "lower_mark_eV": -3.5, "upper_mark_eV": -1.4}}, "shares_within_0.3_eV_of_the_valence_band_top_percent": {"U 5f": 86, "Se 4p": 11, "U 6d": 1, "the rest": 1}, "shares_within_0.3_eV_of_the_conduction_band_bottom_percent": {"U 5f": 82, "Se 4p": 13, "U 6d": 1, "the rest": 4}, "shares_of_the_highest_filled_state_percent": {"U 5f": 78, "Se 4p": 21, "the rest": 1}, "shares_of_the_lowest_empty_state_percent": {"U 5f": 86, "Se 4p": 11, "the rest": 3}}, "structure": {"cell": {"a": 15.269, "b": 4.236, "c": 7.698, "beta": 110.54}, "sites": [["K", "4i", 0.1371, 0, 0.5627], ["Li", "4i", 0.3173, 0, 0.0106], ["U", "2a", 0, 0, 0], ["Se", "4i", 0.197, 0, 0.1774], ["Se", "4i", 0.4838, 0, 0.2384]], "relaxed_in": "r²SCAN+rVV10", "starting_structure": "a calculated one from the Alexandria database"}, "ground_state": {"method": "r²SCAN+rVV10", "program": "our DFT code", "energy_above_hull_meV_per_atom": null, "magnetic_order": "antiferromagnetic", "kind_of_order_is_decided_in_this_method": false}, "notes_on_the_results": {"notes": ["Part of U 6d lies far down, among the s bands, which pull its lower mark down to −12.4 eV, and can pull its centre too, which comes out at −4.13 eV, so neither is given as a value.", "The highest energy at which K 3p holds most of the states is −14.06 eV, and the next band begins 1.00 eV above that.", "The remaining notes are on the crystal's structure and ground state.", "The magnetic order is undecided, since the lowest states are too close to rank with confidence.", "The gap can differ in other magnetic orders that lie close in energy.", "The f electrons can settle in several states here, and a plain start needn't reach the lowest. So after a first relaxation and search of the magnetic orders, our DFT code searched for it, on coarse settings and with no symmetry imposed. The r²SCAN+rVV10 structure and order were then found again, starting from that search's orbitals, which have less symmetry than the structure that is given, as the final ones may. A lower state may still exist, as in a larger cell. The crystal isn't compared with competing phases, since their orbitals weren't searched in that way. The ground state wasn't run with spin–orbit coupling."]}, "run_times": {"this_property": ["Our DFT code, r²SCAN+rVV10 single point with density of states (18 atoms, 84 k-points, 448-point k-mesh for the density of states, spin-polarised): 9.7 min on 16 vCPUs (Intel Xeon)."]}}